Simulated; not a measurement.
{"formula": "CdGeAsP", "space_group": "Cc", "property": "surface energy and band edges", "of": {"face": "(0 0 1)", "terminations": ["half a plane of AsP, with CdGe at 1.38 Å beneath it as cut", "half a plane of AsP, with CdGe at 1.38 Å beneath it as cut"]}, "method": {"name": "r²SCAN on a slab, with HSE06 for the band edges that are marked so", "program": "dft", "known_error": "In our tests on ten faces, ionisation energies were on average 0.4 eV off in HSE06 and 0.8 in r²SCAN, and up to 1.1 and 1.7 too low (MgO), and seven faces' affinities 0.3 and 0.4 eV off on average, and up to 0.9 and 1.2; the surface energy is untested."}, "notes": ["The cut leaves half of one plane on each side, and a face that ends in a whole plane can have very different values.", "The slab's two sides end in the same planes, but their atoms may lie differently, so its energy and stress are their means, and any pair of numbers has one for each.", "The slab is bare and stoichiometric. A learned potential (PET-OMat) chose its cut and starting positions, from which r²SCAN relaxed it, with its middle held. A reconstruction may have been missed."], "caution": "Some of these results are doubtful; see the notes after them.", "values": {"mean_surface_energy_J_per_m2": 0.75, "ionisation_energy_eV": [5.22, 5.22], "electron_affinity_eV": [4.57, 4.57], "ionisation_energy_hse06_eV": [5.42, 5.42], "electron_affinity_hse06_eV": [4.39, 4.39], "mean_tensile_surface_stress_averaged_over_directions_N_per_m": 1.2, "outer_atoms_move_out_from_slab_middle_A": [{"As": 0.16, "P": 0.09}, {"As": 0.17, "P": 0.07}]}, "structure": {"cell": {"a": 8.302, "b": 8.304, "c": 6.871, "beta": 126.49}, "sites": [["Cd", "4a", 0, 0.1343, 0], ["Ge", "4a", 0.0128, 0.3795, 0.5005], ["As", "4a", 0.1481, 0.1378, 0.7493], ["P", "4a", 0.1182, 0.3931, 0.2513]], "relaxed_in": "r²SCAN", "starting_structure": "a calculated one from the Open Quantum Materials Database", "slab": {"atoms": 64, "thickness_A": 22.1, "surface_cell": {"a": 5.87, "b": 11.74, "gamma": 90.0}}}, "ground_state": {"method": "r²SCAN", "program": "dft", "energy_above_hull_meV_per_atom": 3, "magnetic_order": "none"}, "notes_on_the_results": {"notes": ["Relaxing forms new As–P bonds of 2.38 Å.", "It moves Ge atoms by up to 1.1 Å, so the values are of a face that has rearranged, and may no longer end as it was cut.", "The cut breaks 2.9 Cd–As (2.65 Å), 2.9 Cd–P (2.56 Å), 2.9 Ge–As (2.43 to 2.44 Å) and 2.9 Ge–P (2.34 to 2.35 Å) bonds per nm², for the two new faces together.", "Another cut of this face, which the learned potential puts about as low or lower, wasn't calculated to the end or failed a check.", "The remaining notes are on the crystal's structure and ground state.", "At its size, the gap in r²SCAN is typically 20 to 40% too narrow, by our tests, and can be under half the real one."]}, "run_times": {"this_property": ["The learned potential PET-OMat, first guess at the structure, which DFT may not use (8 atoms): 11 s on 4 vCPUs (Intel Xeon).", "The learned potential PET-OMat, screening and relaxations of candidate slabs, 3 runs (at most 128 atoms): from 50 s (1 face) to 2.9 min (13 faces) on 16 vCPUs (Intel Xeon), summing to 4.7 min.", "r²SCAN relaxation in a fixed cell, 11 runs (cell with vacuum): from 35 s (24 atoms, 16 k-points, 7 steps) to 7.0 min (64 atoms, 24 k-points, 7 steps) on 16 vCPUs (Intel Xeon), summing to 30 min.", "r²SCAN single point, 27 runs: from 18 s (16 atoms, 105 k-points) to 5.2 min (64 atoms, 40 k-points, cell with vacuum) on 16 vCPUs (Intel Xeon), summing to 42 min.", "r²SCAN single point, 5 runs: from 19 s (8 atoms, 175 k-points) to 65 s (24 atoms, 9 k-points, cell with vacuum) on 4 vCPUs (Intel Xeon), summing to 3.0 min.", "r²SCAN single point with band energies, 4 runs (cell with vacuum): from 78 s (40 atoms, 25 k-points, bands at 20 k-points) to 4.4 min (64 atoms, 15 k-points, bands at 22 k-points) on 16 vCPUs (Intel Xeon), summing to 11 min.", "r²SCAN single point with band energies, 2 runs (8 atoms, bands at 1 k-point): 16 s (75 k-points) and 24 s (5×5×5 k-mesh) on 4 vCPUs (Intel Xeon).", "HSE06 single point with band energies (8 atoms, 75 k-points, bands at 3 k-points): 33 s on 16 vCPUs (AMD EPYC).", "HSE06 single point, 5 runs (cell with vacuum): from 87 s (24 atoms, 9 k-points) to 7.0 min (48 atoms, 6 k-points) on 16 vCPUs (Intel Xeon), summing to 18 min.", "Together these used 29 vCPU-hours.", "These runs were for 7 cuts of its faces together."]}}